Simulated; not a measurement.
{"formula": "CuAs2O4", "space_group": "P4_2/mbc", "property": "lattice thermal conductivity", "of": {"temperature_K": 300}, "method": {"name": "the phonons' Boltzmann equation with three-phonon, four-phonon and isotope scattering but none by spins, and wave-like tunnelling between branches, on forces from r²SCAN", "program": "The DFT code, phono3py 4.13 and FourPhonon 1.3, with our own scripts for the force constants", "known_error": "In our test of r²SCAN near 300 K on 7 crystals with such strongly damped phonons, it was typically a factor of 1.4 from the measured value, and mostly too low. None of those was a metal or a magnet, or held hydrogen."}, "notes": ["The conductivity is a mean over directions, for the perfect lattice as it is at 0 K, whether or not that survives to this temperature.", "The force constants were fitted to the forces in 50 randomly displaced supercells, with Born charges found by perturbation theory with PBEsol+U, on the crystal as relaxed in that, with a U of 7 eV on Cu.", "The forces are those of the ferromagnetic state that was calculated, at 0 K. Heat that the spins carry is left out, and so is their scattering of phonons. That scattering would lower the lattice's part, above all where the spins are disordered. In our test at 300 K, MnF₂, MnO and MnTe, and NiO and Fe₂O₃ with a U, came out at 0.7 to 1.4 times their measured conductivities, but Cr₂O₃ at 3.4 times.", "The strongest bonds set the cubic forces' share, which says little of a loosely held atom.", "The carriers' medians are weighted by the heat that each mode carries, and that of the free path needn't be the product of the other two. These medians follow whichever modes still carry the heat, so more scattering can raise them.", "The carriers' speed along a direction is only its part that way, and the figures that name no direction are of the mean.", "Branches are counted from the lowest at each wavevector.", "The phonons' mesh has 225 wavevectors, and a listed mode's share of the heat is that of all its equivalent wavevectors together. The modes nearest Γ also stand for the longer waves that the mesh misses, so their shares, and those of the lowest frequencies, depend on the mesh. The four-phonon rates are sampled at random, so the lifetime and share of a mode that is scattered mostly that way can be far off.", "Tunnelling between branches is in the conductivity, and is left out of the shares of the heat and of the medians.", "The grains' walls are taken to scatter every phonon. The values by axis within one grain have the bulk crystal's tunnelling.", "An element's sites are numbered in the order in which the structure lists them.", "The heat capacity and the diffusivity too are the vibrations' alone.", "Wavevectors q are in the reciprocal axes of the conventional cell.", "The remaining notes are on the crystal's structure and ground state.", "r²SCAN can choose the wrong magnetic order, or give one to a crystal that really has none."], "caution": "Some of these results are doubtful; see the notes after them.", "structure": {"cell": {"a": 8.683, "c": 5.543}, "sites": [["Cu", "4d", 0, 0.5, 0.25], ["As", "8h", 0.1587, 0.2035, 0], ["O", "8g", 0.2047, 0.7047, 0.25], ["O", "8h", 0.1222, 0.4039, 0]], "relaxed_in": "r²SCAN", "starting_structure": "a measured one from the Crystallography Open Database"}, "values": {"conductivity_W_per_m_K": 2.1, "conductivity_by_axis_W_per_m_K": {"a": 0.79, "b": 0.79, "c": 4.8}, "isotopically_pure_conductivity_W_per_m_K": 2.2, "conductivity_in_100_nm_grains_W_per_m_K": 2.0, "conductivity_by_axis_within_one_100_nm_grain_W_per_m_K": {"a": 0.68, "b": 0.68, "c": 4.5}, "frequency_below_which_heat_is_carried_in_100_nm_grains_cm-1": {"50%": 169, "90%": 476}, "percent_of_heat_by_the_lowest_three_branches_in_100_nm_grains": 21, "lattice_thermal_diffusivity_mm2_per_s": 0.99, "isochoric_heat_capacity_MJ_per_m3_K": 2.15, "heat_carriers": {"median_free_path_nm": 3.5, "median_speed_km_per_s": 2.3, "median_lifetime_ps": 1.3, "percent_of_heat_capacity_that_carries_half_the_heat": 6.5}, "heat_carriers_along_the_best_direction": {"median_speed_km_per_s": 2.4, "median_lifetime_ps": 1.2, "percent_of_heat_capacity_that_carries_half_the_heat": 6.8}, "heat_carriers_along_the_worst_direction": {"median_speed_km_per_s": 1.6, "median_lifetime_ps": 7.1, "percent_of_heat_capacity_that_carries_half_the_heat": 0.21}, "frequency_below_which_heat_is_carried_cm-1": {"50%": 153, "90%": 445}, "percent_of_heat_by_frequency_cm-1": {"0 to 100": 34, "100 to 200": 27, "200 to 300": 27, "300 to 400": 1, "400 to 500": 3, "500 to 600": 7, "over 600": 2}, "percent_of_heat_by_branch": {"1": 12, "2": 9, "3": 4, "4": 3, "5": 1, "6": 1, "7 to 84": 70}, "modes_that_carry_the_most_heat": [{"branch": 1, "at": "q = (1/5, 1/5, 1/9)", "equivalent_wavevectors": 8, "frequency_cm-1": 18, "speed_km_per_s": 1.9, "lifetime_ps": 22, "percent_of_heat": 2.3}, {"branch": 3, "at": "q = (1/5, 0, 0)", "equivalent_wavevectors": 4, "frequency_cm-1": 21, "speed_km_per_s": 2.5, "lifetime_ps": 18, "percent_of_heat": 2.2}, {"branch": 1, "at": "q = (1/5, 0, 0)", "equivalent_wavevectors": 4, "frequency_cm-1": 16, "speed_km_per_s": 1.9, "lifetime_ps": 30, "percent_of_heat": 2.1}, {"branch": 2, "at": "q = (1/5, 0, 1/9)", "equivalent_wavevectors": 8, "frequency_cm-1": 23, "speed_km_per_s": 2.2, "lifetime_ps": 15, "percent_of_heat": 2.1}, {"branch": 1, "at": "q = (1/5, 0, 1/9)", "equivalent_wavevectors": 8, "frequency_cm-1": 22, "speed_km_per_s": 2.0, "lifetime_ps": 11, "percent_of_heat": 1.4}, {"branch": 2, "at": "q = (1/5, 0, 0)", "equivalent_wavevectors": 4, "frequency_cm-1": 18, "speed_km_per_s": 2.2, "lifetime_ps": 15, "percent_of_heat": 1.4}, {"branch": 4, "at": "q = (0, 0, 1/9)", "equivalent_wavevectors": 2, "frequency_cm-1": 40, "speed_km_per_s": 5.5, "lifetime_ps": 5.6, "percent_of_heat": 1.3}, {"branch": 1, "at": "q = (2/5, 1/5, 1/9)", "equivalent_wavevectors": 16, "frequency_cm-1": 27, "speed_km_per_s": 2.1, "lifetime_ps": 5.4, "percent_of_heat": 1.1}], "heat_capacity_weighted_anharmonic_linewidth_percent_of_frequency": 5.2, "that_linewidth_without_four_phonon_scattering_percent": 2.1, "cubic_forces_at_classical_thermal_displacements_percent_of_harmonic": 16, "four_phonon_percent_of_heat_carrying_phonons_scattering": 31, "tunnelling_percent_of_conductivity": 16}, "ground_state": {"method": "r²SCAN", "program": "dft", "energy_above_hull_meV_per_atom": 0, "magnetic_order": "ferromagnetic"}, "notes_on_the_results": {"notes": ["The conductivity would be 67% higher without four-phonon scattering, and 1% lower in the relaxation-time approximation. The rise without four-phonon scattering is more than those collisions' share suggests, partly since it rests on modes with little other scattering, which are sampled coarsely.", "Our own correction for the longest sound waves, which phono3py's mesh samples poorly, gives 6% of the conductivity.", "Tunnelling isn't calculated again for the mean values without four-phonon scattering, with one isotope of each element and in grains, but is held at 0.33 W/(m K).", "By the fitted force constants, the lowest optical mode at Γ is 33 cm⁻¹, moving the atoms mostly perpendicular to c, with 72% of its kinetic energy on As and 28% on O (22% on O1); and the lowest mode of the waves that double the cell, at M, is 25 cm⁻¹, moving the atoms mostly perpendicular to c, with 43% of its kinetic energy on As, 35% on Cu and 22% on O (14% on O2). Under 40 cm⁻¹ the fit can be off by tens of cm⁻¹, and can hide a weak instability.", "At 300 K its phonons are strongly damped. Heat then also shifts their frequencies, which is left out, and can change the value by a third or more.", "A separate calculation of its harmonic spectrum, by frozen waves, found no imaginary mode at its own wavevectors.", "The remaining notes are on the crystal's structure and ground state.", "Without a U, the gap in r²SCAN of a compound with moments on an open d shell can be several times too narrow."]}, "run_times": {"this_property": ["Drawing of randomly displaced supercells: 4 s on 4 vCPUs (AMD EPYC).", "r²SCAN single point, 54 runs (spin-polarised): from 36 s (84 atoms, 6 k-points) to 3.1 min (140 atoms, 9 k-points) on 16 vCPUs (AMD EPYC), summing to 65 min.", "PBEsol+U single point, 2 runs (28 atoms, 24 k-points, spin-polarised): 26 to 29 s each on 4 vCPUs (Intel Xeon).", "PBEsol+U search for the lowest filling of the orbitals (28 atoms, 8 k-points, spin-polarised, light settings): 4.1 min on 4 vCPUs (Intel Xeon).", "PBEsol+U relaxation, 2 runs (28 atoms, spin-polarised): 20 s (90 k-points, 2 steps) and 21 s (24 k-points, 8 steps) on 16 vCPUs (Intel Xeon).", "PBEsol+U single point with band energies, 2 runs (28 atoms, 90 k-points, spin-polarised): 17 s (bands at 6 k-points) and 35 s (bands at 25 k-points) on 16 vCPUs (Intel Xeon).", "PBEsol+U DFPT permittivity and Born charges with their ground state (28 atoms, 54 k-points, 96-point k-mesh for the field's response in a reduced basis, spin-polarised): 10 min on 16 vCPUs (Intel Xeon).", "phono3py and FourPhonon, phonon Boltzmann transport with three-phonon scattering and randomly sampled four-phonon processes, after a fit of force constants to given forces (28 atoms, 225 three-phonon q-points): 4.0 min on 16 vCPUs (AMD EPYC).", "Together these used 22 vCPU-hours."]}}